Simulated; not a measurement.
{"material": "amorphous SiO₂/largely crystalline HfO₂ with an oxide layer of 50% Tb and 50% W", "family": "dipole layers between amorphous silica and largely crystalline hafnia", "design": {"dopant": "W", "codopant": "Tb", "share": 50}, "added_cations_1e14_per_cm2": {"Tb": 3.63, "W": 3.63}, "method": "Learned potentials made this structure. NEP89 quenched the two films, and PET-MAD relaxed them, and then, with every mass set to 25 u, melted the middle of the stack at 5000 K, held it at 3200 K for 4.5 ps, cooled it to 1400 K in 9 ps and then to 100 K, and relaxed it. r²SCAN in our DFT code at 500 eV (PAW, Γ point, dipole correction) then relaxed it for up to 12 steps, towards 0.12 eV/Å. Atoms tagged 0 stayed where the potentials put them, and those tagged 2 moved as one body. The undoped stacks' and crystalline oxides' values were calculated beforehand in our DFT code, with the same PAW files. A threshold shift is the vacuum step of a blank, which is the same stack with a layer of HfO₂, less this stack's. The learned potential is poor for open 4f shells, so it melted Y in place of Tb, and only the DFT relaxation tells the two apart. There Tb is trivalent, with its 4f electrons held in the core, so their levels are left out of the gap.", "check_against_measurements": "This method missed its check: for six elements, differences between mean shifts were 0.32 V off, where 0.25 was allowed and predicting no change gives 0.44. That supports a large change's direction, and not its size. The other quantities are unchecked. No measured shift was compared for Tb. No measured shift was compared for W.", "limits": "There is no silicon channel, gate metal or fixed charge, and the layer was put at the interface by hand. The potentials have no explicit long-range electrostatics. PET-MAD's energies favour large dipoles more than r²SCAN's do, so it probably exaggerates differences between layers. The slab's free faces can set its gap. The melt's height is fixed by an assumed volume for each oxide, which the added thickness mostly repeats.", "note": "This is one small glass. Its step scatters from glass to glass by 0.6 to 1.2 V, depending on the layer, so only the mean of many is a prediction. A state's shares are as our DFT code divides it among the atoms, and another division would give other shares.", "caution": "Some of these results are doubtful; see the notes after them.", "zero_of_the_shifts": "The blank only adds HfO₂ to HfO₂, which should shift nothing, yet its vacuum step lies 0.26 ± 0.05 V from that of the stack with no layer, for an unknown cause. So the zero of these shifts is unsure by about that much, and those from the blank were mostly more negative than the measured ones. This layer's mean shift is negative from the blank and positive from the stack with no layer, so the calculation doesn't show which way it moves a threshold.", "threshold_shift_of_all_cells_V": {"mean": -0.208, "standard_error": 0.063, "cells": 125, "mean_from_the_stack_with_no_layer": 0.048}, "r2SCAN": {"vacuum_step_hafnia_less_silica_eV": 0.363, "slab_gap_eV": 2.918, "highest_filled_state_shares": {"O": 0.93, "Si": 0.0, "Hf": 0.07, "Tb": 0.0, "W": 0.0}, "lowest_empty_state_shares": {"O": 0.49, "Si": 0.12, "Hf": 0.0, "Tb": 0.03, "W": 0.35}, "threshold_shift_V": -1.856, "largest_force_left_eV_per_angstrom": 0.156, "dopants": {"Tb": {"effective_coordination_number": 5.1, "oxygen_bond_angstrom": 2.267, "share_of_its_oxygens_on_Si": 0.25, "share_of_its_oxygens_on_Hf": 0.55}, "W": {"effective_coordination_number": 4.27, "oxygen_bond_angstrom": 1.813, "share_of_its_oxygens_on_Si": 0.06, "share_of_its_oxygens_on_Hf": 0.56}}, "Si_O_Si_bridges": 45, "oxygens_on_one_Si": 6, "O_O_bonds": 0}, "HSE06_on_that_structure": {"vacuum_step_hafnia_less_silica_eV": 0.358, "slab_gap_eV": 3.899}, "structure_from_the_learned_potentials": {"cell_angstrom": [10.5, 10.5, 30.0], "elements": "O Si Si O O Si Si O O Si O O Si O O O O O Si O O O O O O O O O Si O O Si O O O Si Si O O O Si O O O Si O O Si O O Si Si Si O Si O O O O Si O O Si Si Si O Si Si O O O O Hf Hf O Hf Hf O O O Hf Hf O O O O O O O O O O Hf O O O Hf Hf Hf O O O O O O Hf O Hf O O O O O O O O O Hf Hf Hf O O O Hf O O O Hf O O Hf Hf Hf O O Hf O O Hf O O Hf O Hf O Tb Tb O W O Tb O W W O O O Tb W O O O O O O O O O O O", "tags": "10001011111010010011000010101010111011110000100001011100011010100010011012111211221212221212222112122111222112121122222121111112121121222211112211111111111111111111111111", "positions_angstrom": [[10.428, 0.3, 9.794], [2.773, 7.508, 6.124], [5.548, 6.995, 6.928], [3.584, 1.217, 7.869], [2.272, 1.735, 10.075], [3.217, 6.475, 8.635], [8.879, 5.146, 10.275], [1.4, 10.15, 11.737], [9.446, 4.223, 11.462], [4.497, 10.047, 11.686], [7.701, 2.565, 9.302], [2.497, 7.604, 7.724], [1.028, 0.964, 10.816], [8.548, 8.969, 5.966], [0.393, 4.509, 6.703], [10.058, 8.198, 12.416], [6.854, 7.806, 7.44], [10.115, 5.268, 9.066], [3.771, 1.461, 9.474], [4.169, 6.089, 12.766], [9.142, 8.653, 8.537], [6.147, 5.694, 6.167], [2.276, 0.732, 5.737], [8.913, 0.657, 7.504], [0.458, 2.125, 11.754], [10.33, 0.14, 5.359], [8.734, 0.795, 17.164], [8.212, 4.478, 7.41], [8.591, 7.572, 12.025], [4.796, 1.503, 5.587], [6.704, 3.136, 12.964], [2.027, 4.667, 6.657], [3.172, 6.574, 10.243], [7.744, 8.876, 11.63], [4.984, 2.543, 9.956], [0.05, 9.358, 8.957], [6.298, 3.425, 9.426], [3.718, 0.166, 13.012], [3.38, 1.213, 15.882], [2.05, 7.655, 12.301], [6.69, 4.342, 6.867], [7.545, 0.778, 5.243], [4.416, 7.71, 5.972], [2.776, 3.269, 6.247], [7.402, 10.389, 11.293], [5.593, 3.934, 8.01], [2.401, 5.958, 5.689], [9.656, 5.201, 7.518], [9.346, 6.672, 6.908], [8.246, 1.053, 12.014], [8.824, 0.057, 5.972], [10.254, 3.324, 12.551], [0.914, 8.583, 11.626], [0.77, 8.349, 10.01], [1.202, 10.078, 6.064], [2.55, 5.073, 8.145], [4.798, 6.534, 8.289], [7.129, 4.703, 10.21], [0.706, 4.193, 13.515], [6.364, 1.635, 6.0], [5.949, 0.142, 11.932], [6.475, 1.238, 7.582], [7.728, 1.964, 13.305], [3.366, 1.736, 6.354], [7.773, 1.135, 8.566], [0.888, 9.844, 7.655], [3.485, 7.123, 11.743], [8.456, 7.984, 7.232], [6.737, 3.186, 5.755], [7.815, 6.642, 13.053], [7.473, 0.031, 9.689], [1.851, 8.677, 5.471], [4.539, 0.786, 20.243], [4.56, 2.214, 24.331], [5.888, 2.194, 20.82], [7.868, 3.088, 20.625], [1.169, 8.761, 20.536], [2.808, 1.066, 24.755], [3.939, 4.424, 18.78], [9.816, 9.497, 20.997], [2.806, 10.132, 23.228], [6.312, 10.13, 23.226], [6.326, 7.402, 21.178], [4.559, 3.467, 22.749], [0.819, 6.876, 19.89], [6.311, 8.758, 24.696], [9.81, 8.756, 24.707], [8.07, 8.719, 22.745], [2.434, 4.382, 16.029], [2.807, 6.318, 24.756], [4.831, 1.635, 18.395], [4.559, 0.743, 22.94], [9.807, 4.877, 23.232], [8.059, 5.995, 22.936], [6.31, 1.065, 24.754], [7.115, 8.456, 18.616], [9.797, 5.619, 19.414], [4.559, 7.465, 24.328], [4.624, 3.811, 20.604], [1.051, 8.719, 22.745], [8.062, 3.469, 22.747], [8.757, 3.903, 18.775], [7.67, 1.624, 19.167], [3.149, 2.266, 20.538], [1.058, 0.746, 22.939], [2.806, 4.878, 23.234], [4.558, 5.992, 22.941], [1.156, 3.131, 20.588], [6.457, 4.598, 21.022], [6.311, 3.507, 24.702], [1.2, 1.906, 18.791], [8.061, 0.746, 22.936], [5.032, 7.509, 16.357], [9.893, 4.565, 21.131], [1.058, 3.468, 22.752], [2.805, 8.758, 24.696], [6.309, 6.317, 24.755], [8.061, 2.213, 24.33], [6.309, 4.879, 23.231], [4.677, 8.277, 20.741], [4.56, 8.717, 22.745], [5.842, 10.008, 16.885], [0.946, 9.014, 18.44], [6.672, 1.246, 17.482], [4.648, 7.099, 18.96], [8.698, 6.896, 20.267], [8.867, 4.918, 15.644], [8.061, 7.465, 24.327], [0.019, 2.756, 16.44], [9.805, 3.505, 24.706], [9.717, 2.114, 18.355], [7.857, 8.537, 20.641], [1.056, 7.466, 24.329], [2.814, 4.757, 21.121], [9.806, 6.313, 24.757], [9.809, 10.127, 23.23], [9.809, 1.062, 24.757], [1.057, 5.994, 22.941], [2.684, 6.051, 19.348], [2.343, 7.024, 17.504], [6.066, 9.999, 21.055], [0.494, 4.518, 15.453], [2.809, 3.508, 24.707], [1.058, 2.212, 24.334], [1.198, 0.61, 14.335], [3.258, 6.446, 15.547], [2.874, 2.802, 17.633], [1.179, 4.487, 19.026], [2.837, 0.083, 14.641], [9.817, 6.86, 17.602], [9.656, 0.798, 15.272], [8.761, 6.689, 10.662], [5.506, 8.43, 17.822], [7.176, 4.78, 16.247], [0.961, 6.566, 15.497], [9.832, 2.157, 20.482], [6.967, 5.813, 17.593], [6.245, 5.225, 12.842], [0.609, 7.896, 16.997], [2.881, 7.442, 20.834], [4.445, 8.445, 11.677], [2.826, 8.916, 15.225], [6.713, 3.068, 16.641], [9.237, 2.644, 13.648], [4.497, 9.538, 19.023], [2.903, 10.016, 21.055], [7.579, 1.022, 14.597], [5.934, 5.271, 15.029], [4.083, 0.044, 10.206], [10.419, 9.146, 15.932]]}, "structure_after_r2SCAN": {"cell_angstrom": [10.5, 10.5, 30.0], "elements": "O Si Si O O Si Si O O Si O O Si O O O O O Si O O O O O O O O O Si O O Si O O O Si Si O O O Si O O O Si O O Si O O Si Si Si O Si O O O O Si O O Si Si Si O Si Si O O O O Hf Hf O Hf Hf O O O Hf Hf O O O O O O O O O O Hf O O O Hf Hf Hf O O O O O O Hf O Hf O O O O O O O O O Hf Hf Hf O O O Hf O O O Hf O O Hf Hf Hf O O Hf O O Hf O O Hf O Hf O Tb Tb O W O Tb O W W O O O Tb W O O O O O O O O O O O", "tags": "10001011111010010011000010101010111011110000100001011100011010100010011012111211221212221212222112122111222112121122222121111112121121222211112211111111111111111111111111", "positions_angstrom": [[10.416, 0.316, 9.747], [2.773, 7.508, 6.124], [5.548, 6.995, 6.928], [3.584, 1.217, 7.869], [2.311, 1.652, 10.111], [3.217, 6.475, 8.635], [8.836, 5.199, 10.22], [1.227, 10.21, 11.804], [9.382, 4.325, 11.427], [4.62, 9.968, 11.583], [7.7, 2.577, 9.279], [2.497, 7.604, 7.724], [0.983, 0.984, 10.803], [8.548, 8.969, 5.966], [0.393, 4.509, 6.703], [10.173, 7.988, 12.375], [6.854, 7.806, 7.44], [10.115, 5.268, 9.066], [3.794, 1.423, 9.476], [4.181, 6.118, 12.75], [9.142, 8.653, 8.537], [6.147, 5.694, 6.167], [2.276, 0.732, 5.737], [8.913, 0.657, 7.504], [0.374, 2.224, 11.593], [10.33, 0.14, 5.359], [9.06, 0.831, 16.94], [8.212, 4.478, 7.41], [8.658, 7.54, 11.978], [4.796, 1.503, 5.587], [6.675, 3.122, 12.796], [2.027, 4.667, 6.657], [3.165, 6.542, 10.237], [7.941, 8.934, 11.666], [4.984, 2.532, 9.947], [0.05, 9.358, 8.957], [6.29, 3.42, 9.425], [3.763, 0.028, 12.845], [3.788, 1.488, 15.59], [2.222, 7.844, 12.253], [6.69, 4.342, 6.867], [7.545, 0.778, 5.243], [4.416, 7.71, 5.972], [2.776, 3.269, 6.247], [7.512, 10.414, 11.342], [5.593, 3.934, 8.01], [2.401, 5.958, 5.689], [9.656, 5.201, 7.518], [9.346, 6.672, 6.908], [8.325, 1.02, 12.168], [8.824, 0.057, 5.972], [10.266, 3.434, 12.452], [0.955, 8.604, 11.627], [0.821, 8.388, 10.001], [1.202, 10.078, 6.064], [2.55, 5.073, 8.145], [4.798, 6.534, 8.289], [7.103, 4.727, 10.154], [0.822, 4.28, 13.294], [6.364, 1.635, 6.0], [6.032, 0.114, 11.901], [6.475, 1.238, 7.582], [7.75, 2.082, 13.318], [3.366, 1.736, 6.354], [7.773, 1.135, 8.566], [0.888, 9.844, 7.655], [3.565, 7.155, 11.692], [8.456, 7.984, 7.232], [6.737, 3.186, 5.755], [7.847, 6.619, 12.968], [7.549, 0.072, 9.732], [1.851, 8.677, 5.471], [4.859, 1.065, 19.809], [4.868, 2.542, 23.906], [6.166, 2.505, 20.413], [8.116, 3.373, 20.209], [1.482, 9.06, 20.123], [3.117, 1.394, 24.33], [4.279, 4.743, 18.357], [10.137, 9.815, 20.556], [3.115, 10.46, 22.803], [6.62, 10.458, 22.801], [6.657, 7.725, 20.781], [4.868, 3.795, 22.325], [1.12, 7.187, 19.511], [6.62, 9.085, 24.271], [10.118, 9.084, 24.283], [8.379, 9.047, 22.32], [2.66, 4.415, 15.731], [3.116, 6.646, 24.332], [5.192, 1.844, 17.961], [4.868, 1.071, 22.516], [10.115, 5.204, 22.807], [8.367, 6.323, 22.512], [6.619, 1.393, 24.33], [7.392, 8.825, 18.198], [10.106, 5.923, 18.982], [4.867, 7.793, 23.903], [4.932, 4.129, 20.194], [1.36, 9.047, 22.32], [8.37, 3.797, 22.323], [9.059, 4.202, 18.38], [7.916, 1.937, 18.73], [3.462, 2.596, 19.953], [1.367, 1.074, 22.514], [3.114, 5.206, 22.81], [4.866, 6.32, 22.517], [1.392, 3.442, 20.198], [6.758, 4.914, 20.587], [6.619, 3.835, 24.278], [1.406, 2.143, 18.465], [8.37, 1.074, 22.511], [5.315, 7.728, 15.949], [10.258, 4.902, 20.706], [1.367, 3.796, 22.327], [3.114, 9.086, 24.271], [6.618, 6.645, 24.33], [8.37, 2.541, 23.905], [6.618, 5.207, 22.807], [4.994, 8.565, 20.338], [4.869, 9.045, 22.32], [6.033, 10.219, 16.405], [1.292, 9.24, 17.943], [6.987, 1.414, 16.982], [4.958, 7.366, 18.582], [8.991, 7.225, 19.76], [9.119, 5.205, 15.358], [8.369, 7.793, 23.903], [0.124, 2.935, 16.103], [10.113, 3.833, 24.281], [9.936, 2.333, 18.02], [8.17, 8.858, 20.209], [1.364, 7.794, 23.904], [3.118, 5.05, 20.711], [10.114, 6.641, 24.332], [10.118, 10.455, 22.805], [10.118, 1.39, 24.332], [1.365, 6.321, 22.516], [2.98, 6.34, 18.982], [2.679, 7.177, 17.125], [6.374, 10.308, 20.62], [0.74, 4.719, 15.224], [3.118, 3.836, 24.282], [1.367, 2.54, 23.909], [1.489, 1.026, 14.224], [3.652, 6.37, 15.303], [3.204, 2.992, 17.435], [1.499, 4.757, 18.613], [3.046, 0.308, 14.537], [10.291, 7.033, 17.133], [9.884, 0.917, 15.036], [8.679, 6.751, 10.539], [5.779, 8.68, 17.408], [7.467, 5.071, 16.055], [1.391, 6.706, 15.057], [10.057, 2.471, 20.143], [7.276, 6.155, 17.362], [6.258, 5.233, 12.719], [1.022, 8.141, 16.499], [3.183, 7.756, 20.45], [4.653, 8.36, 11.5], [2.798, 9.273, 15.361], [7.079, 3.371, 16.472], [9.24, 2.81, 13.552], [4.778, 9.798, 18.604], [3.207, 10.343, 20.627], [7.595, 1.313, 14.72], [6.081, 5.381, 14.884], [4.188, -0.012, 10.114], [10.625, 9.282, 15.434]]}, "notes_on_the_results": {"known_limit": "Where our DFT code holds a lanthanide's 4f shell in the core, it uses pslibrary's PAW files with an added f projector. That projector was set by agreement with VASP, so a repeat in VASP isn't wholly independent. "}, "run_times": ["melt and quench of 2 cells with the learned potential PET-MAD, 64 runs (170 atoms): 2,822 to 5,839 s each on 4 vCPUs (AMD EPYC, Intel Xeon).", "r²SCAN relaxation in our DFT code, 128 runs (170 atoms): 163 to 1,241 s each on 16 vCPUs (AMD EPYC, Intel Xeon).", "HSE06 single point in our DFT code, 3 runs (170 atoms): 606 to 1,069 s each on 16 vCPUs (AMD EPYC, Intel Xeon)."]}